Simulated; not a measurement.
{"material": "amorphous Tb₀.₇B₀.₃O₁.₅ on GaN", "family": "amorphous insulators on GaN and silicon carbide", "design": {"channel": "GaN", "host": "Tb", "guest": "B", "share": 0.3, "nitrogen": 0}, "what": "one periodic stack of amorphous Tb₀.₇B₀.₃O₁.₅ and GaN(0001), with two interfaces", "formula": "Ga120Tb31B13H18N120O75", "method": "Quenched from the melt with the learned potential PET-MAD, and partly relaxed in r²SCAN (our DFT code) with the channel's inner planes held. The barriers use this stack's line-up, HSE06 edges for the channel, and dielectric-dependent PBE0 edges for the vibrating glass. The channel is two mirrored halves, whose backs are capped with hydrogen and face each other across a gap.", "check_against_measurements": {"summary": "Barriers for holes were compared with 18 photoemission values from three groups, mostly of simple oxides on GaN. A change of insulator within one group's values was 0.63 eV off, against 1.03 eV for predicting no change, but among the metal oxides alone it was hardly better than predicting no change. Barriers for electrons failed the same check (1.6 eV off, no better than no change), and oxynitrides, the interface's own dipole and the other properties are unchecked.", "properties": {"barrier for holes": {"bar": "missed, with an error in a change of 0.63 eV, where 0.5 was allowed and predicting no change gives 1.03", "least_change_taken_as_resolved": "0.65 eV"}}, "failed": {"barrier for electrons": "an error in a change of 1.63 eV, against a bar of 0.50 and 1.60 for predicting no change"}}, "known_limit": "Against 12 measured cases on GaN and SiC, ten of this method's conduction edges were within about 0.8 eV, as often high as low. MgO's was about 3 eV too low, and that of an oxide of Al and Ti 1.5 eV too high. So a change in the barrier for electrons between insulators was no better than predicting none. Where our DFT code holds a lanthanide's 4f shell in the core, it uses pslibrary's PAW files with an added f projector. That projector was set by agreement with VASP, so a repeat in VASP isn't wholly independent.", "caveats": ["The learned potential treated Tb as Y. DFT has Tb with its 4f shell in the core, so the edges leave out any 4f levels.", "By our own rule, a cell is partly crystallised if its cations' strongest Bragg peak is over half a perfect crystal's. Glassy ones have 0.15 to 0.4 of it, and some lie between.", "The hybrid's gaps of these glasses can miss those of real films by about 2 eV either way. Silica's is 9.9 eV against a measured 8.9 (Afanas'ev and Stesmans, 2000), and MgO's barriers on GaN are 2.3 eV for holes and 0.1 for electrons, against a measured 1.2 and 2.8 (Supardan and colleagues, 2019)."], "quench_ps": 13.8, "partly_crystallised": false, "strongest_bragg_peak_of_the_cations": 0.19, "barriers_ev": {"electrons": 2.041, "holes": 1.142}, "r2scan_gap_at_one_k_point_ev": 2.43, "largest_force_left_ev_angstrom": 0.052, "structure_from_learned_potential": {"lattice_angstrom": [[9.567, 5.524, 0.0], [-9.567, 5.524, 0.0], [0.0, 0.0, 46.444]], "sites_fractional": [["Ga", 0.0064, 0.4994, 0.5988], ["Ga", 0.1695, 0.8225, 0.6026], ["Ga", 0.0071, 0.9954, 0.6061], ["Ga", 0.1696, 0.3345, 0.6066], ["Ga", 0.3343, 0.6637, 0.6035], ["Ga", 0.3385, 0.1703, 0.6053], ["Ga", 0.4991, 0.4926, 0.6046], ["Ga", 0.6704, 0.8277, 0.6054], ["Ga", 0.5088, 0.0084, 0.6039], ["Ga", 0.6737, 0.3322, 0.6014], ["Ga", 0.8324, 0.6574, 0.6039], ["Ga", 0.8436, 0.1629, 0.6062], ["N", 0.1743, 0.6655, 0.5868], ["N", 0.3359, 0.0005, 0.5921], ["N", 0.1697, 0.1657, 0.5918], ["N", 0.3357, 0.4978, 0.5905], ["N", 0.5041, 0.8355, 0.5924], ["N", 0.5045, 0.3298, 0.5899], ["N", 0.6653, 0.6599, 0.5908], ["N", 0.839, 0.9939, 0.5912], ["N", 0.6778, 0.166, 0.5896], ["N", 0.8367, 0.4976, 0.5884], ["N", 0.0023, 0.8274, 0.5911], ["N", 0.0032, 0.3283, 0.5901], ["Ga", 0.1682, 0.6672, 0.5463], ["Ga", 0.3338, 0.0007, 0.5488], ["Ga", 0.1667, 0.1666, 0.5492], ["Ga", 0.333, 0.4992, 0.5486], ["Ga", 0.5006, 0.8335, 0.549], ["Ga", 0.5001, 0.333, 0.548], ["Ga", 0.666, 0.6657, 0.5486], ["Ga", 0.8343, 0.9993, 0.5491], ["Ga", 0.6689, 0.1664, 0.548], ["Ga", 0.8334, 0.5002, 0.547], ["Ga", 0.9999, 0.8329, 0.5487], ["Ga", 0.0003, 0.331, 0.5482], ["N", 0.0, 0.5, 0.5344], ["N", 0.1667, 0.8333, 0.5344], ["N", 0.0, 0.0, 0.5344], ["N", 0.1667, 0.3333, 0.5344], ["N", 0.3333, 0.6667, 0.5344], ["N", 0.3333, 0.1667, 0.5344], ["N", 0.5, 0.5, 0.5344], ["N", 0.6667, 0.8333, 0.5344], ["N", 0.5, 0.0, 0.5344], ["N", 0.6667, 0.3333, 0.5344], ["N", 0.8333, 0.6667, 0.5344], ["N", 0.8333, 0.1667, 0.5344], ["Ga", 0.0, 0.5, 0.4923], ["Ga", 0.1667, 0.8333, 0.4923], ["Ga", 0.0, 0.0, 0.4923], ["Ga", 0.1667, 0.3333, 0.4923], ["Ga", 0.3333, 0.6667, 0.4923], ["Ga", 0.3333, 0.1667, 0.4923], ["Ga", 0.5, 0.5, 0.4923], ["Ga", 0.6667, 0.8333, 0.4923], ["Ga", 0.5, 0.0, 0.4923], ["Ga", 0.6667, 0.3333, 0.4923], ["Ga", 0.8333, 0.6667, 0.4923], ["Ga", 0.8333, 0.1667, 0.4923], ["N", 0.1667, 0.6667, 0.4785], ["N", 0.3333, 1.0, 0.4785], ["N", 0.1667, 0.1667, 0.4785], ["N", 0.3333, 0.5, 0.4785], ["N", 0.5, 0.8333, 0.4785], ["N", 0.5, 0.3333, 0.4785], ["N", 0.6667, 0.6667, 0.4785], ["N", 0.8333, 1.0, 0.4785], ["N", 0.6667, 0.1667, 0.4785], ["N", 0.8333, 0.5, 0.4785], ["N", 0.0, 0.8333, 0.4785], ["N", 1.0, 0.3333, 0.4785], ["Ga", 0.1667, 0.6667, 0.4364], ["Ga", 0.3333, 1.0, 0.4364], ["Ga", 0.1667, 0.1667, 0.4364], ["Ga", 0.3333, 0.5, 0.4364], ["Ga", 0.5, 0.8333, 0.4364], ["Ga", 0.5, 0.3333, 0.4364], ["Ga", 0.6667, 0.6667, 0.4364], ["Ga", 0.8333, 1.0, 0.4364], ["Ga", 0.6667, 0.1667, 0.4364], ["Ga", 0.8333, 0.5, 0.4364], ["Ga", 0.0, 0.8333, 0.4364], ["Ga", 1.0, 0.3333, 0.4364], ["N", 0.0, 0.5, 0.4226], ["N", 0.1667, 0.8333, 0.4226], ["N", 0.0, 0.0, 0.4226], ["N", 0.1667, 0.3333, 0.4226], ["N", 0.3333, 0.6667, 0.4226], ["N", 0.3333, 0.1667, 0.4226], ["N", 0.5, 0.5, 0.4226], ["N", 0.6667, 0.8333, 0.4226], ["N", 0.5, 0.0, 0.4226], ["N", 0.6667, 0.3333, 0.4226], ["N", 0.8333, 0.6667, 0.4226], ["N", 0.8333, 0.1667, 0.4226], ["Ga", 0.0, 0.5, 0.3804], ["Ga", 0.1667, 0.8333, 0.3804], ["Ga", 0.0, 0.0, 0.3804], ["Ga", 0.1667, 0.3333, 0.3804], ["Ga", 0.3333, 0.6667, 0.3804], ["Ga", 0.3333, 0.1667, 0.3804], ["Ga", 0.5, 0.5, 0.3804], ["Ga", 0.6667, 0.8333, 0.3804], ["Ga", 0.5, 0.0, 0.3804], ["Ga", 0.6667, 0.3333, 0.3804], ["Ga", 0.8333, 0.6667, 0.3804], ["Ga", 0.8333, 0.1667, 0.3804], ["N", 0.1667, 0.6667, 0.3666], ["N", 0.3333, 1.0, 0.3666], ["N", 0.1667, 0.1667, 0.3666], ["N", 0.3333, 0.5, 0.3666], ["N", 0.5, 0.8333, 0.3666], ["N", 0.5, 0.3333, 0.3666], ["N", 0.6667, 0.6667, 0.3666], ["N", 0.8333, 1.0, 0.3666], ["N", 0.6667, 0.1667, 0.3666], ["N", 0.8333, 0.5, 0.3666], ["N", 0.0, 0.8333, 0.3666], ["N", 1.0, 0.3333, 0.3666], ["H", 0.3333, 1.0, 0.3447], ["H", 0.1667, 0.1667, 0.3447], ["H", 0.3333, 0.5, 0.3447], ["H", 0.5, 0.8333, 0.3447], ["H", 0.6667, 0.6667, 0.3447], ["H", 0.6667, 0.1667, 0.3447], ["H", 0.8333, 0.5, 0.3447], ["H", 0.0, 0.8333, 0.3447], ["H", 1.0, 0.3333, 0.3447], ["Ga", 0.0034, 0.5008, 0.0024], ["Ga", 0.1657, 0.8311, 0.0023], ["Ga", 0.0023, 0.0021, 0.9996], ["Ga", 0.1705, 0.3354, 0.9991], ["Ga", 0.3348, 0.6672, 0.0005], ["Ga", 0.3332, 0.1685, 0.9997], ["Ga", 0.4984, 0.4983, 1.0], ["Ga", 0.6669, 0.8329, 0.0011], ["Ga", 0.4989, 0.998, 0.9994], ["Ga", 0.6652, 0.3321, 0.0018], ["Ga", 0.83, 0.6661, 0.9979], ["Ga", 0.8273, 0.1649, 0.9979], ["N", 0.1676, 0.6671, 0.0156], ["N", 0.3319, 0.9996, 0.0133], ["N", 0.1678, 0.1677, 0.0141], ["N", 0.3332, 0.5014, 0.014], ["N", 0.4992, 0.8332, 0.0141], ["N", 0.4984, 0.3324, 0.0144], ["N", 0.6665, 0.6649, 0.014], ["N", 0.8354, 0.0023, 0.0132], ["N", 0.6648, 0.1643, 0.0143], ["N", 0.8354, 0.5022, 0.0134], ["N", 0.9976, 0.8317, 0.0128], ["N", 0.9984, 0.3307, 0.0127], ["Ga", 0.1673, 0.6668, 0.0569], ["Ga", 0.3339, 0.0006, 0.0557], ["Ga", 0.167, 0.1669, 0.0557], ["Ga", 0.3333, 0.5001, 0.0558], ["Ga", 0.4998, 0.8334, 0.0559], ["Ga", 0.4994, 0.3332, 0.0561], ["Ga", 0.6668, 0.6662, 0.0557], ["Ga", 0.8339, 0.0009, 0.0554], ["Ga", 0.6669, 0.1659, 0.0559], ["Ga", 0.8337, 0.501, 0.0558], ["Ga", 0.9989, 0.8329, 0.0555], ["Ga", 0.9996, 0.332, 0.0553], ["N", 0.0, 0.5, 0.0697], ["N", 0.1667, 0.8333, 0.0697], ["N", 0.0, 0.0, 0.0697], ["N", 0.1667, 0.3333, 0.0697], ["N", 0.3333, 0.6667, 0.0697], ["N", 0.3333, 0.1667, 0.0697], ["N", 0.5, 0.5, 0.0697], ["N", 0.6667, 0.8333, 0.0697], ["N", 0.5, 0.0, 0.0697], ["N", 0.6667, 0.3333, 0.0697], ["N", 0.8333, 0.6667, 0.0697], ["N", 0.8333, 0.1667, 0.0697], ["Ga", 0.0, 0.5, 0.1118], ["Ga", 0.1667, 0.8333, 0.1118], ["Ga", 0.0, 0.0, 0.1118], ["Ga", 0.1667, 0.3333, 0.1118], ["Ga", 0.3333, 0.6667, 0.1118], ["Ga", 0.3333, 0.1667, 0.1118], ["Ga", 0.5, 0.5, 0.1118], ["Ga", 0.6667, 0.8333, 0.1118], ["Ga", 0.5, 0.0, 0.1118], ["Ga", 0.6667, 0.3333, 0.1118], ["Ga", 0.8333, 0.6667, 0.1118], ["Ga", 0.8333, 0.1667, 0.1118], ["N", 0.1667, 0.6667, 0.1256], ["N", 0.3333, 1.0, 0.1256], ["N", 0.1667, 0.1667, 0.1256], ["N", 0.3333, 0.5, 0.1256], ["N", 0.5, 0.8333, 0.1256], ["N", 0.5, 0.3333, 0.1256], ["N", 0.6667, 0.6667, 0.1256], ["N", 0.8333, 1.0, 0.1256], ["N", 0.6667, 0.1667, 0.1256], ["N", 0.8333, 0.5, 0.1256], ["N", 0.0, 0.8333, 0.1256], ["N", 1.0, 0.3333, 0.1256], ["Ga", 0.1667, 0.6667, 0.1678], ["Ga", 0.3333, 1.0, 0.1678], ["Ga", 0.1667, 0.1667, 0.1678], ["Ga", 0.3333, 0.5, 0.1678], ["Ga", 0.5, 0.8333, 0.1678], ["Ga", 0.5, 0.3333, 0.1678], ["Ga", 0.6667, 0.6667, 0.1678], ["Ga", 0.8333, 1.0, 0.1678], ["Ga", 0.6667, 0.1667, 0.1678], ["Ga", 0.8333, 0.5, 0.1678], ["Ga", 0.0, 0.8333, 0.1678], ["Ga", 1.0, 0.3333, 0.1678], ["N", 0.0, 0.5, 0.1815], ["N", 0.1667, 0.8333, 0.1815], ["N", 0.0, 0.0, 0.1815], ["N", 0.1667, 0.3333, 0.1815], ["N", 0.3333, 0.6667, 0.1815], ["N", 0.3333, 0.1667, 0.1815], ["N", 0.5, 0.5, 0.1815], ["N", 0.6667, 0.8333, 0.1815], ["N", 0.5, 0.0, 0.1815], ["N", 0.6667, 0.3333, 0.1815], ["N", 0.8333, 0.6667, 0.1815], ["N", 0.8333, 0.1667, 0.1815], ["Ga", 0.0, 0.5, 0.2237], ["Ga", 0.1667, 0.8333, 0.2237], ["Ga", 0.0, 0.0, 0.2237], ["Ga", 0.1667, 0.3333, 0.2237], ["Ga", 0.3333, 0.6667, 0.2237], ["Ga", 0.3333, 0.1667, 0.2237], ["Ga", 0.5, 0.5, 0.2237], ["Ga", 0.6667, 0.8333, 0.2237], ["Ga", 0.5, 0.0, 0.2237], ["Ga", 0.6667, 0.3333, 0.2237], ["Ga", 0.8333, 0.6667, 0.2237], ["Ga", 0.8333, 0.1667, 0.2237], ["N", 0.1667, 0.6667, 0.2375], ["N", 0.3333, 1.0, 0.2375], ["N", 0.1667, 0.1667, 0.2375], ["N", 0.3333, 0.5, 0.2375], ["N", 0.5, 0.8333, 0.2375], ["N", 0.5, 0.3333, 0.2375], ["N", 0.6667, 0.6667, 0.2375], ["N", 0.8333, 1.0, 0.2375], ["N", 0.6667, 0.1667, 0.2375], ["N", 0.8333, 0.5, 0.2375], ["N", 0.0, 0.8333, 0.2375], ["N", 1.0, 0.3333, 0.2375], ["H", 0.3333, 1.0, 0.2594], ["H", 0.1667, 0.1667, 0.2594], ["H", 0.3333, 0.5, 0.2594], ["H", 0.5, 0.8333, 0.2594], ["H", 0.6667, 0.6667, 0.2594], ["H", 0.6667, 0.1667, 0.2594], ["H", 0.8333, 0.5, 0.2594], ["H", 0.0, 0.8333, 0.2594], ["H", 1.0, 0.3333, 0.2594], ["O", 0.3134, 0.1638, 0.7761], ["O", 0.7862, 0.7542, 0.8941], ["O", 0.4582, 0.449, 0.6432], ["Tb", 0.3959, 0.6768, 0.7643], ["B", 0.2113, 0.9182, 0.834], ["Tb", 0.3992, 0.3521, 0.803], ["O", 0.217, 0.9015, 0.8049], ["O", 0.1353, 0.5355, 0.7565], ["Tb", 0.7591, 0.3502, 0.8109], ["O", 0.1869, 0.7881, 0.6415], ["O", 0.9264, 0.5991, 0.8186], ["O", 0.4945, 0.1474, 0.7396], ["B", 0.6423, 0.2035, 0.655], ["B", 0.8807, 0.5049, 0.7473], ["O", 0.3648, 0.6906, 0.7147], ["O", 0.8198, 0.1491, 0.7438], ["O", 0.5507, 0.07, 0.6436], ["Tb", 0.1364, 0.7094, 0.7232], ["Tb", 0.3415, 0.3473, 0.9279], ["O", 0.3362, 0.1636, 0.9594], ["O", 0.3473, 0.2218, 0.8422], ["O", 0.292, 0.6737, 0.9618], ["O", 0.1622, 0.7962, 0.9599], ["O", 0.1239, 0.2651, 0.7944], ["Tb", 0.2752, 0.4985, 0.68], ["O", 0.8418, 0.9026, 0.7859], ["O", 0.04, 0.5461, 0.9611], ["B", 0.3486, 0.6021, 0.8294], ["B", 0.1668, 0.6467, 0.6505], ["B", 0.0977, 0.0187, 0.7314], ["O", 0.3482, 0.1906, 0.6464], ["O", 0.6769, 0.8188, 0.645], ["O", 0.1658, 0.0707, 0.7052], ["Tb", 0.8411, 0.4924, 0.9385], ["O", 0.6216, 0.4347, 0.7976], ["O", 0.4871, 0.4917, 0.961], ["Tb", 0.4326, 0.8357, 0.8741], ["Tb", 0.2116, 0.9515, 0.6716], ["B", 0.3904, 0.3251, 0.6582], ["O", 0.693, 0.329, 0.6414], ["O", 0.673, 0.336, 0.9628], ["O", 0.3348, 0.1388, 0.9034], ["Tb", 0.9144, 0.7093, 0.8587], ["Tb", 0.7513, 0.9298, 0.7432], ["B", 0.7574, 0.4106, 0.8831], ["O", 0.4399, 0.558, 0.8203], ["O", 0.6931, 0.2075, 0.6818], ["O", 0.7453, 0.6938, 0.8359], ["O", 0.1764, 0.3287, 0.9601], ["O", 0.0352, 0.5344, 0.637], ["O", 0.3334, 0.8814, 0.6989], ["O", 0.0274, 0.0119, 0.9599], ["O", 0.8581, 0.1414, 0.6455], ["Tb", 0.1699, 0.9765, 0.9355], ["Tb", 0.705, 0.2411, 0.7279], ["O", 0.8234, 0.3896, 0.7649], ["O", 0.3133, 0.9333, 0.8528], ["Tb", 0.7141, 0.9931, 0.8127], ["O", 0.8785, 0.5347, 0.8894], ["O", 0.5734, 0.9006, 0.7759], ["O", 0.0217, 0.9284, 0.8985], ["O", 0.5848, 0.1268, 0.816], ["Tb", 0.0344, 0.1633, 0.6756], ["Tb", 0.9975, 0.1711, 0.937], ["O", 0.0996, 0.915, 0.7463], ["Tb", 0.8949, 0.5213, 0.6704], ["Tb", 0.4896, 0.1634, 0.8624], ["Tb", 0.852, 0.8048, 0.6694], ["B", 0.4209, 0.8329, 0.7084], ["O", 0.815, 0.6527, 0.9577], ["O", 0.6576, 0.8271, 0.9623], ["O", 0.0906, 0.9157, 0.8427], ["O", 0.1086, 0.3355, 0.7061], ["O", 0.9003, 0.236, 0.8098], ["Tb", 0.04, 0.3075, 0.751], ["Tb", 0.4215, 0.0155, 0.778], ["Tb", 0.3821, 0.2581, 0.7308], ["O", 0.1468, 0.2508, 0.902], ["O", 0.5633, 0.918, 0.7118], ["O", 0.7062, 0.3639, 0.8563], ["Tb", 0.6408, 0.9621, 0.9314], ["O", 0.843, 0.9851, 0.9099], ["O", 0.2937, 0.6432, 0.6427], ["O", 0.3386, 0.6169, 0.8583], ["O", 0.6219, 0.6717, 0.7529], ["O", 0.5113, 0.498, 0.9005], ["O", 0.0093, 0.7628, 0.6891], ["O", 0.5985, 0.8641, 0.8471], ["O", 0.834, 0.9621, 0.6961], ["Tb", 0.6744, 0.983, 0.6699], ["O", 0.5375, 0.7702, 0.9055], ["O", 0.5024, 0.0044, 0.96], ["O", 0.404, 0.4584, 0.755], ["O", 0.8159, 0.6279, 0.6431], ["O", 0.6834, 0.3328, 0.9062], ["B", 0.0121, 0.2141, 0.8137], ["O", 0.2905, 0.8059, 0.7604], ["Tb", 0.5699, 0.6524, 0.8647], ["Tb", 0.0861, 0.0244, 0.7887], ["B", 0.5457, 0.531, 0.7448], ["Tb", 0.5181, 0.1733, 0.9345], ["O", 0.1639, 0.3311, 0.6459], ["B", 0.1702, 0.6718, 0.9598], ["Tb", 0.1549, 0.1253, 0.868], ["O", 0.3619, 0.3364, 0.6864], ["O", 0.8828, 0.4784, 0.7182], ["O", 0.8163, 0.1583, 0.9578], ["O", 0.1332, 0.6058, 0.6806], ["O", 0.9411, 0.6379, 0.758], ["O", 0.0441, 0.0945, 0.745], ["B", 0.8802, 0.8912, 0.9011], ["Tb", 0.1149, 0.6645, 0.7913], ["O", 0.5923, 0.458, 0.7299], ["Tb", 0.6328, 0.6603, 0.9338], ["Tb", 0.7679, 0.6582, 0.7912], ["O", 0.0298, 0.9791, 0.6466], ["O", 0.2849, 0.6404, 0.8091], ["O", 0.0053, 0.1166, 0.8331], ["O", 0.5342, 0.0391, 0.8979]]}, "structure_after_r2scan": {"lattice_angstrom": [[9.567, 5.524, 0.0], [-9.567, 5.524, 0.0], [0.0, 0.0, 46.444]], "sites_fractional": [["Ga", 0.0049, 0.5006, 0.5988], ["Ga", 0.1678, 0.8241, 0.6025], ["Ga", 0.0059, 0.9977, 0.6058], ["Ga", 0.1681, 0.3367, 0.6064], ["Ga", 0.333, 0.6654, 0.6037], ["Ga", 0.3368, 0.172, 0.605], ["Ga", 0.4981, 0.4942, 0.6049], ["Ga", 0.6688, 0.8295, 0.6053], ["Ga", 0.507, 0.0102, 0.6036], ["Ga", 0.6723, 0.3339, 0.6011], ["Ga", 0.8311, 0.66, 0.6038], ["Ga", 0.842, 0.1644, 0.6061], ["N", 0.1731, 0.667, 0.5869], ["N", 0.3342, 0.0019, 0.5919], ["N", 0.1686, 0.168, 0.5916], ["N", 0.3351, 0.4999, 0.5906], ["N", 0.5026, 0.8373, 0.5923], ["N", 0.503, 0.3315, 0.5898], ["N", 0.6638, 0.6614, 0.5908], ["N", 0.838, 0.9956, 0.5912], ["N", 0.6765, 0.1676, 0.5895], ["N", 0.8358, 0.4997, 0.5884], ["N", 0.0015, 0.8295, 0.591], ["N", 0.002, 0.3299, 0.59], ["Ga", 0.1682, 0.6673, 0.5464], ["Ga", 0.3335, 0.0009, 0.5487], ["Ga", 0.1665, 0.1671, 0.5492], ["Ga", 0.333, 0.4996, 0.5487], ["Ga", 0.5004, 0.8338, 0.5491], ["Ga", 0.4998, 0.3334, 0.548], ["Ga", 0.6657, 0.6658, 0.5487], ["Ga", 0.8342, 0.9996, 0.5491], ["Ga", 0.669, 0.1667, 0.548], ["Ga", 0.8333, 0.5005, 0.5471], ["Ga", 0.9998, 0.8332, 0.5487], ["Ga", 0.0001, 0.3313, 0.5482], ["N", 0.0, 0.5, 0.5344], ["N", 0.1667, 0.8333, 0.5344], ["N", 0.0, 0.0, 0.5344], ["N", 0.1667, 0.3333, 0.5344], ["N", 0.3333, 0.6667, 0.5344], ["N", 0.3333, 0.1667, 0.5344], ["N", 0.5, 0.5, 0.5344], ["N", 0.6667, 0.8333, 0.5344], ["N", 0.5, 0.0, 0.5344], ["N", 0.6667, 0.3333, 0.5344], ["N", 0.8333, 0.6667, 0.5344], ["N", 0.8333, 0.1667, 0.5344], ["Ga", 0.0, 0.5, 0.4923], ["Ga", 0.1667, 0.8333, 0.4923], ["Ga", 0.0, 0.0, 0.4923], ["Ga", 0.1667, 0.3333, 0.4923], ["Ga", 0.3333, 0.6667, 0.4923], ["Ga", 0.3333, 0.1667, 0.4923], ["Ga", 0.5, 0.5, 0.4923], ["Ga", 0.6667, 0.8333, 0.4923], ["Ga", 0.5, 0.0, 0.4923], ["Ga", 0.6667, 0.3333, 0.4923], ["Ga", 0.8333, 0.6667, 0.4923], ["Ga", 0.8333, 0.1667, 0.4923], ["N", 0.1667, 0.6667, 0.4785], ["N", 0.3333, 1.0, 0.4785], ["N", 0.1667, 0.1667, 0.4785], ["N", 0.3333, 0.5, 0.4785], ["N", 0.5, 0.8333, 0.4785], ["N", 0.5, 0.3333, 0.4785], ["N", 0.6667, 0.6667, 0.4785], ["N", 0.8333, 1.0, 0.4785], ["N", 0.6667, 0.1667, 0.4785], ["N", 0.8333, 0.5, 0.4785], ["N", 0.0, 0.8333, 0.4785], ["N", 1.0, 0.3333, 0.4785], ["Ga", 0.1667, 0.6667, 0.4364], ["Ga", 0.3333, 1.0, 0.4364], ["Ga", 0.1667, 0.1667, 0.4364], ["Ga", 0.3333, 0.5, 0.4364], ["Ga", 0.5, 0.8333, 0.4364], ["Ga", 0.5, 0.3333, 0.4364], ["Ga", 0.6667, 0.6667, 0.4364], ["Ga", 0.8333, 1.0, 0.4364], ["Ga", 0.6667, 0.1667, 0.4364], ["Ga", 0.8333, 0.5, 0.4364], ["Ga", 0.0, 0.8333, 0.4364], ["Ga", 1.0, 0.3333, 0.4364], ["N", 0.0, 0.5, 0.4226], ["N", 0.1667, 0.8333, 0.4226], ["N", 0.0, 0.0, 0.4226], ["N", 0.1667, 0.3333, 0.4226], ["N", 0.3333, 0.6667, 0.4226], ["N", 0.3333, 0.1667, 0.4226], ["N", 0.5, 0.5, 0.4226], ["N", 0.6667, 0.8333, 0.4226], ["N", 0.5, 0.0, 0.4226], ["N", 0.6667, 0.3333, 0.4226], ["N", 0.8333, 0.6667, 0.4226], ["N", 0.8333, 0.1667, 0.4226], ["Ga", 0.0, 0.5, 0.3804], ["Ga", 0.1667, 0.8333, 0.3804], ["Ga", 0.0, 0.0, 0.3804], ["Ga", 0.1667, 0.3333, 0.3804], ["Ga", 0.3333, 0.6667, 0.3804], ["Ga", 0.3333, 0.1667, 0.3804], ["Ga", 0.5, 0.5, 0.3804], ["Ga", 0.6667, 0.8333, 0.3804], ["Ga", 0.5, 0.0, 0.3804], ["Ga", 0.6667, 0.3333, 0.3804], ["Ga", 0.8333, 0.6667, 0.3804], ["Ga", 0.8333, 0.1667, 0.3804], ["N", 0.1667, 0.6667, 0.3666], ["N", 0.3333, 1.0, 0.3666], ["N", 0.1667, 0.1667, 0.3666], ["N", 0.3333, 0.5, 0.3666], ["N", 0.5, 0.8333, 0.3666], ["N", 0.5, 0.3333, 0.3666], ["N", 0.6667, 0.6667, 0.3666], ["N", 0.8333, 1.0, 0.3666], ["N", 0.6667, 0.1667, 0.3666], ["N", 0.8333, 0.5, 0.3666], ["N", 0.0, 0.8333, 0.3666], ["N", 1.0, 0.3333, 0.3666], ["H", 0.3333, 1.0, 0.3447], ["H", 0.1667, 0.1667, 0.3447], ["H", 0.3333, 0.5, 0.3447], ["H", 0.5, 0.8333, 0.3447], ["H", 0.6667, 0.6667, 0.3447], ["H", 0.6667, 0.1667, 0.3447], ["H", 0.8333, 0.5, 0.3447], ["H", 0.0, 0.8333, 0.3447], ["H", 1.0, 0.3333, 0.3447], ["Ga", 0.0013, 0.5016, 0.0024], ["Ga", 0.1639, 0.8326, 0.0022], ["Ga", 0.9996, 0.0037, 0.9997], ["Ga", 0.1682, 0.3364, 0.9994], ["Ga", 0.3328, 0.6687, 0.0005], ["Ga", 0.33, 0.1693, 0.0], ["Ga", 0.4959, 0.499, 0.9996], ["Ga", 0.6638, 0.8345, 0.0008], ["Ga", 0.4964, 0.0001, 0.9996], ["Ga", 0.6632, 0.3335, 0.0018], ["Ga", 0.8277, 0.6678, 0.9978], ["Ga", 0.8242, 0.1666, 0.9983], ["N", 0.1656, 0.6684, 0.0156], ["N", 0.3294, 0.0006, 0.0136], ["N", 0.1651, 0.1686, 0.0143], ["N", 0.3317, 0.503, 0.014], ["N", 0.4967, 0.8348, 0.0141], ["N", 0.4963, 0.3335, 0.0143], ["N", 0.6643, 0.6665, 0.0136], ["N", 0.8326, 0.0033, 0.0131], ["N", 0.6624, 0.166, 0.0145], ["N", 0.8339, 0.5039, 0.0133], ["N", 0.996, 0.8333, 0.0127], ["N", 0.9963, 0.332, 0.0129], ["Ga", 0.1671, 0.667, 0.0569], ["Ga", 0.3336, 0.0007, 0.0558], ["Ga", 0.1667, 0.1671, 0.0558], ["Ga", 0.3332, 0.5003, 0.0557], ["Ga", 0.4995, 0.8336, 0.0559], ["Ga", 0.4991, 0.3334, 0.056], ["Ga", 0.6664, 0.6663, 0.0555], ["Ga", 0.8335, 0.0009, 0.0554], ["Ga", 0.6665, 0.1662, 0.056], ["Ga", 0.8334, 0.5012, 0.0557], ["Ga", 0.9986, 0.8331, 0.0555], ["Ga", 0.9994, 0.3322, 0.0554], ["N", 0.0, 0.5, 0.0697], ["N", 0.1667, 0.8333, 0.0697], ["N", 0.0, 0.0, 0.0697], ["N", 0.1667, 0.3333, 0.0697], ["N", 0.3333, 0.6667, 0.0697], ["N", 0.3333, 0.1667, 0.0697], ["N", 0.5, 0.5, 0.0697], ["N", 0.6667, 0.8333, 0.0697], ["N", 0.5, 0.0, 0.0697], ["N", 0.6667, 0.3333, 0.0697], ["N", 0.8333, 0.6667, 0.0697], ["N", 0.8333, 0.1667, 0.0697], ["Ga", 0.0, 0.5, 0.1118], ["Ga", 0.1667, 0.8333, 0.1118], ["Ga", 0.0, 0.0, 0.1118], ["Ga", 0.1667, 0.3333, 0.1118], ["Ga", 0.3333, 0.6667, 0.1118], ["Ga", 0.3333, 0.1667, 0.1118], ["Ga", 0.5, 0.5, 0.1118], ["Ga", 0.6667, 0.8333, 0.1118], ["Ga", 0.5, 0.0, 0.1118], ["Ga", 0.6667, 0.3333, 0.1118], ["Ga", 0.8333, 0.6667, 0.1118], ["Ga", 0.8333, 0.1667, 0.1118], ["N", 0.1667, 0.6667, 0.1256], ["N", 0.3333, 1.0, 0.1256], ["N", 0.1667, 0.1667, 0.1256], ["N", 0.3333, 0.5, 0.1256], ["N", 0.5, 0.8333, 0.1256], ["N", 0.5, 0.3333, 0.1256], ["N", 0.6667, 0.6667, 0.1256], ["N", 0.8333, 1.0, 0.1256], ["N", 0.6667, 0.1667, 0.1256], ["N", 0.8333, 0.5, 0.1256], ["N", 0.0, 0.8333, 0.1256], ["N", 1.0, 0.3333, 0.1256], ["Ga", 0.1667, 0.6667, 0.1678], ["Ga", 0.3333, 1.0, 0.1678], ["Ga", 0.1667, 0.1667, 0.1678], ["Ga", 0.3333, 0.5, 0.1678], ["Ga", 0.5, 0.8333, 0.1678], ["Ga", 0.5, 0.3333, 0.1678], ["Ga", 0.6667, 0.6667, 0.1678], ["Ga", 0.8333, 1.0, 0.1678], ["Ga", 0.6667, 0.1667, 0.1678], ["Ga", 0.8333, 0.5, 0.1678], ["Ga", 0.0, 0.8333, 0.1678], ["Ga", 1.0, 0.3333, 0.1678], ["N", 0.0, 0.5, 0.1815], ["N", 0.1667, 0.8333, 0.1815], ["N", 0.0, 0.0, 0.1815], ["N", 0.1667, 0.3333, 0.1815], ["N", 0.3333, 0.6667, 0.1815], ["N", 0.3333, 0.1667, 0.1815], ["N", 0.5, 0.5, 0.1815], ["N", 0.6667, 0.8333, 0.1815], ["N", 0.5, 0.0, 0.1815], ["N", 0.6667, 0.3333, 0.1815], ["N", 0.8333, 0.6667, 0.1815], ["N", 0.8333, 0.1667, 0.1815], ["Ga", 0.0, 0.5, 0.2237], ["Ga", 0.1667, 0.8333, 0.2237], ["Ga", 0.0, 0.0, 0.2237], ["Ga", 0.1667, 0.3333, 0.2237], ["Ga", 0.3333, 0.6667, 0.2237], ["Ga", 0.3333, 0.1667, 0.2237], ["Ga", 0.5, 0.5, 0.2237], ["Ga", 0.6667, 0.8333, 0.2237], ["Ga", 0.5, 0.0, 0.2237], ["Ga", 0.6667, 0.3333, 0.2237], ["Ga", 0.8333, 0.6667, 0.2237], ["Ga", 0.8333, 0.1667, 0.2237], ["N", 0.1667, 0.6667, 0.2375], ["N", 0.3333, 1.0, 0.2375], ["N", 0.1667, 0.1667, 0.2375], ["N", 0.3333, 0.5, 0.2375], ["N", 0.5, 0.8333, 0.2375], ["N", 0.5, 0.3333, 0.2375], ["N", 0.6667, 0.6667, 0.2375], ["N", 0.8333, 1.0, 0.2375], ["N", 0.6667, 0.1667, 0.2375], ["N", 0.8333, 0.5, 0.2375], ["N", 0.0, 0.8333, 0.2375], ["N", 1.0, 0.3333, 0.2375], ["H", 0.3333, 1.0, 0.2594], ["H", 0.1667, 0.1667, 0.2594], ["H", 0.3333, 0.5, 0.2594], ["H", 0.5, 0.8333, 0.2594], ["H", 0.6667, 0.6667, 0.2594], ["H", 0.6667, 0.1667, 0.2594], ["H", 0.8333, 0.5, 0.2594], ["H", 0.0, 0.8333, 0.2594], ["H", 1.0, 0.3333, 0.2594], ["O", 0.3016, 0.1728, 0.7772], ["O", 0.7736, 0.7618, 0.8933], ["O", 0.4557, 0.4507, 0.6435], ["Tb", 0.3814, 0.6836, 0.7669], ["B", 0.1942, 0.9283, 0.8344], ["Tb", 0.381, 0.3625, 0.8036], ["O", 0.2063, 0.9132, 0.8055], ["O", 0.1242, 0.5452, 0.7577], ["Tb", 0.743, 0.3612, 0.8112], ["O", 0.1818, 0.7911, 0.6416], ["O", 0.9064, 0.6089, 0.8177], ["O", 0.4787, 0.1553, 0.7396], ["B", 0.6369, 0.2078, 0.6545], ["B", 0.8629, 0.5111, 0.7467], ["O", 0.3585, 0.6992, 0.7161], ["O", 0.8104, 0.1584, 0.7449], ["O", 0.5453, 0.0743, 0.6431], ["Tb", 0.127, 0.7122, 0.7229], ["Tb", 0.3309, 0.3512, 0.9269], ["O", 0.3251, 0.1626, 0.9599], ["O", 0.3285, 0.2298, 0.8426], ["O", 0.2882, 0.6756, 0.9619], ["O", 0.1579, 0.7975, 0.9597], ["O", 0.1109, 0.2752, 0.7958], ["Tb", 0.273, 0.5065, 0.6805], ["O", 0.8289, 0.9147, 0.7856], ["O", 0.0364, 0.5475, 0.9612], ["B", 0.3316, 0.6154, 0.8297], ["B", 0.163, 0.6509, 0.6505], ["B", 0.0864, 0.0246, 0.7323], ["O", 0.3421, 0.192, 0.646], ["O", 0.6731, 0.8237, 0.6448], ["O", 0.1516, 0.0679, 0.7055], ["Tb", 0.8375, 0.4954, 0.9383], ["O", 0.6032, 0.4454, 0.7983], ["O", 0.483, 0.4911, 0.9607], ["Tb", 0.4119, 0.8399, 0.8741], ["Tb", 0.21, 0.9591, 0.6714], ["B", 0.3822, 0.3258, 0.658], ["O", 0.6899, 0.3334, 0.6409], ["O", 0.6687, 0.3401, 0.9628], ["O", 0.3217, 0.1506, 0.9037], ["Tb", 0.8986, 0.7176, 0.8579], ["Tb", 0.7352, 0.9362, 0.7436], ["B", 0.7419, 0.4217, 0.883], ["O", 0.4212, 0.5765, 0.8173], ["O", 0.6854, 0.2114, 0.6816], ["O", 0.7316, 0.7094, 0.8349], ["O", 0.1706, 0.3306, 0.9606], ["O", 0.0322, 0.5373, 0.6369], ["O", 0.3267, 0.8878, 0.6995], ["O", 0.0186, 0.0137, 0.9598], ["O", 0.8539, 0.1453, 0.6455], ["Tb", 0.1609, 0.9777, 0.9353], ["Tb", 0.6905, 0.2442, 0.7277], ["O", 0.7987, 0.3979, 0.7646], ["O", 0.2899, 0.9417, 0.8545], ["Tb", 0.7046, 0.0043, 0.8134], ["O", 0.8642, 0.5445, 0.8895], ["O", 0.5606, 0.9131, 0.7767], ["O", 0.0103, 0.9338, 0.8984], ["O", 0.5693, 0.1372, 0.8179], ["Tb", 0.0324, 0.1704, 0.6761], ["Tb", 0.9887, 0.1758, 0.9375], ["O", 0.0811, 0.9199, 0.7481], ["Tb", 0.8888, 0.5245, 0.67], ["Tb", 0.4754, 0.174, 0.863], ["Tb", 0.8502, 0.8125, 0.6698], ["B", 0.414, 0.8407, 0.7095], ["O", 0.8106, 0.6561, 0.9576], ["O", 0.6483, 0.8305, 0.962], ["O", 0.0712, 0.9265, 0.8412], ["O", 0.1029, 0.3453, 0.7062], ["O", 0.8876, 0.2519, 0.8101], ["Tb", 0.0327, 0.3165, 0.7514], ["Tb", 0.41, 0.0255, 0.7787], ["Tb", 0.3618, 0.2624, 0.7316], ["O", 0.1335, 0.2645, 0.9017], ["O", 0.5563, 0.9281, 0.7127], ["O", 0.6858, 0.384, 0.8563], ["Tb", 0.6298, 0.9662, 0.9308], ["O", 0.8332, 0.9928, 0.909], ["O", 0.2911, 0.6483, 0.6428], ["O", 0.3241, 0.6174, 0.8589], ["O", 0.6006, 0.6775, 0.754], ["O", 0.502, 0.5044, 0.8998], ["O", 0.0059, 0.767, 0.6888], ["O", 0.5779, 0.8721, 0.8471], ["O", 0.8275, 0.97, 0.6967], ["Tb", 0.6685, 0.9875, 0.67], ["O", 0.5241, 0.7744, 0.905], ["O", 0.495, 0.0089, 0.9604], ["O", 0.381, 0.4641, 0.7554], ["O", 0.8132, 0.635, 0.6429], ["O", 0.6737, 0.3347, 0.9056], ["B", 0.996, 0.2257, 0.8143], ["O", 0.2788, 0.8167, 0.7604], ["Tb", 0.5559, 0.6615, 0.8644], ["Tb", 0.0736, 0.0348, 0.79], ["B", 0.5233, 0.5371, 0.7457], ["Tb", 0.5084, 0.1788, 0.935], ["O", 0.161, 0.3369, 0.6457], ["B", 0.1663, 0.6733, 0.9599], ["Tb", 0.1361, 0.1335, 0.8681], ["O", 0.3467, 0.3333, 0.6858], ["O", 0.8715, 0.4818, 0.7179], ["O", 0.808, 0.1633, 0.9583], ["O", 0.1299, 0.6108, 0.6805], ["O", 0.9245, 0.6449, 0.7567], ["O", 0.0474, 0.1135, 0.7454], ["B", 0.8692, 0.8976, 0.9006], ["Tb", 0.0988, 0.6789, 0.7908], ["O", 0.5704, 0.4651, 0.7307], ["Tb", 0.6259, 0.6637, 0.9336], ["Tb", 0.7541, 0.6673, 0.7901], ["O", 0.0262, 0.9841, 0.6463], ["O", 0.2669, 0.6636, 0.8118], ["O", 0.9826, 0.125, 0.8337], ["O", 0.5143, 0.0413, 0.8985]]}, "definitions": "The barrier for holes is the channel's valence edge less the insulator's, and that for electrons is the insulator's conduction edge less the channel's. By our own rule, the glass's valence edge passes over one filled level for every 20 anions, which in oxides usually puts it 0.2 to 0.7 eV under the highest, and with nitrogen can put it further. Its conduction edge passes over up to as many empty levels that are spread over fewer than ten atoms.", "run_times": ["r²SCAN and HSE06 on the channel's crystal in our DFT code (4 atoms): 11 s on 16 vCPUs (Intel Xeon).", "melt, quench and vibrations of the glass with PET-MAD, 6 runs (100 atoms): 920 to 1,463 s each on 4 vCPUs (AMD EPYC, Intel Xeon).", "r²SCAN relaxation of the glass in our DFT code, 6 runs (100 atoms): 214 to 857 s each on 16 vCPUs (Intel Xeon).", "levels of the glass in our DFT code, once with HSE06 and twice with dielectric-dependent PBE0, 6 runs (100 atoms): 254 to 576 s each on 16 vCPUs (Intel Xeon).", "melt and quench of the insulator on the channel with PET-MAD, 10 runs (287 atoms): 824 to 1,952 s each on 16 vCPUs (AMD EPYC, Intel Xeon).", "r²SCAN relaxation of the stack in our DFT code, 10 runs (377 atoms): 427 to 1,241 s each on 16 vCPUs (Intel Xeon)."]}